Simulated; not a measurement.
{"formula": "Sr8Au2P", "space_group": "P-1", "property": "Bader charges", "method": {"name": "r²SCAN, with Bader's analysis of the density", "program": "our DFT code", "known_error": "In our tests on over 100 crystals, our DFT code's and VASP's mean charges of an element differed by 0.01 e in the median, and by about 0.3 e at most, in perchlorates, where our DFT code's match a calculation with all the electrons."}, "notes": ["Sites are numbered by element in the order of the structure's list, and are given only where an element's atoms differ by 0.05 e or more.", "A Bader charge is not an oxidation state: in a salt it's usually smaller, and in an alloy it also counts how the atoms share the space.", "Our own script averages the atoms' charges, and gives any maximum of the density on a bond between two like atoms of a non-metal or metalloid to those atoms.", "Electrons between the atoms, as in an electride, count as an atom's unless the density has a maximum there.", "The values leave out spin–orbit coupling."], "structure": {"cell": {"a": 6.894, "b": 8.096, "c": 8.84, "alpha": 103.9, "beta": 91.1, "gamma": 97.85}, "sites": [["Sr", "2i", 0.1961, 0.8169, 0.7176], ["Sr", "2i", 0.2228, 0.8526, 0.2184], ["Sr", "2i", 0.2778, 0.3276, 0.0716], ["Sr", "2i", 0.3223, 0.3287, 0.583], ["Au", "2i", 0.1386, 0.5475, 0.3852], ["P", "1a", 0, 0, 0]], "relaxed_in": "r²SCAN", "starting_structure": "a calculated one from the Alexandria database"}, "values": {"mean_charges_e": {"Sr": 0.85, "Au": -2.12, "P": -2.23}, "charges_of_unlike_sites_e": {"Sr1": 0.89, "Sr2": 0.85, "Sr3": 0.9, "Sr4": 0.76}, "mean_basin_volumes_Å3": {"Sr": 38.1, "Au": 56.5, "P": 47.6}, "electrons_outside_the_atoms_per_formula_unit": 0.33}, "ground_state": {"method": "r²SCAN", "program": "our DFT code", "energy_above_hull_meV_per_atom": 74, "magnetic_order": "none"}, "notes_on_the_results": {"notes": ["The density has maxima away from the nuclei, whose 0.33 electrons per formula unit belong to no atom."]}, "run_times": {"this_property": ["Our DFT code, r²SCAN single point with Bader charges (11 atoms, 200 k-points): 23 s on 16 vCPUs (AMD EPYC)."]}}